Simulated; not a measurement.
{"formula": "Sr3YIrO6", "space_group": "R-3c", "property": "band gap", "method": {"name": "HSE06, without phonons or spin–orbit coupling, but for the values that name the coupling", "program": "dft", "known_error": "We have no test on such crystals, and in our tests on nine compounds of Pd, Pt or Ir without moments, none an oxide, fluoride or chloride, HSE06 missed the measured gap by 0.3 eV on average, either way."}, "notes": ["If this gap lies between the filled and the empty d levels of Ir, excitations within that shell can absorb light far below it.", "The change that spin–orbit coupling makes to the gap is from HSE06 made self-consistent with it.", "Coordinates of k are in the reciprocal axes of the conventional cell."], "values": {"band_gap_eV": 3.89, "gap_type": "indirect, but nearly direct", "valence_top_at": "zone-boundary point k = (0.5, 0.5, 0)", "conduction_bottom_at": "Γ", "least_direct_gap_eV": 3.91, "least_direct_gap_at": "Γ", "band_gap_with_spin_orbit_eV": 3.68, "gap_type_with_spin_orbit": "indirect", "least_direct_gap_with_spin_orbit_eV": 3.75}, "structure": {"cell": {"a": 9.774, "c": 11.408}, "sites": [["Sr", "18e", 0.369, 0, 0.25], ["Y", "6a", 0, 0, 0.25], ["Ir", "6b", 0, 0, 0], ["O", "36f", 0.0224, 0.1793, 0.3869]], "relaxed_in": "r²SCAN", "starting_structure": "a guess, made by putting other elements into another crystal's structure, and relaxing or resizing it with learned potentials"}, "ground_state": {"method": "r²SCAN", "program": "dft", "energy_above_hull_meV_per_atom": 0, "band_gap_eV": 2.8, "band_gap_with_spin_orbit_eV": 2.65, "magnetic_order": "none"}, "run_times": {"this_property": ["HSE06 single point with band energies, 2 runs (22 atoms): 32 s (32 k-points, bands at 2 k-points) and 37 s (3×3×3 k-mesh, bands at 3 k-points) on 16 vCPUs (AMD EPYC).", "HSE06+SOC single point with band energies (22 atoms, 3×3×3 k-mesh, bands at 3 k-points): 5.8 min on 16 vCPUs (AMD EPYC).", "Together these used 1.9 vCPU-hours."]}}